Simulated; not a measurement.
{"formula": "CaCdSi2O6", "space_group": "P-1", "property": "orbital make-up of the electronic states", "method": {"name": "r²SCAN, with Löwdin's projections of the states", "program": "our DFT code", "known_error": "In our tests on 61 crystals, our DFT code and VASP agreed within 0.05 eV on a centre and 1 point on a share nine times in ten, but another choice of orbitals often changes a share by 10 to 60% of itself, and typically moves a centre by 0.1 eV, or by 0.3 for an early metal's d and 0.7 for a metal's p."}, "notes": ["Our DFT code projects the states on free atoms' orbitals, made orthogonal by Löwdin's method, and our own script averages over energy, so counts and shares are approximate.", "A shell's centre is the mean energy of the middle 80% of its filled states, over all its element's atoms, and its marks are the means around their 10% and 90% points. Its count includes its share of the bonds, so a formally empty shell has one too.", "What a shell has below the lowest energy that is counted, as in the 2s bands of N, O and F, is left out, so its count can be short.", "In our tests against measurement (in arXiv:1505.05245 and arXiv:2007.11150), r²SCAN put the d states of Zn and Cd 1.6 to 3.2 eV too high.", "Energies are from the valence-band top, and states are counted down to −12 eV, or −17 for Cd 4d. A shell may have gaps between its marks, so its centre is a mean and needn't be a level. Weight in a distant band can pull a mark far out, and the centre too.", "The shares of the highest filled and the lowest empty state are means over any states that are degenerate with them. Those within 0.3 eV can differ, since a flatter band nearby can outweigh that state.", "The empty d shell of Ca is projected on for the shares, and not for the counts.", "The d shell of Ca is wide enough to take in part of the neighbours' states, so its weight in the filled states can be too high.", "The remaining notes are on the crystal's structure and ground state.", "The gap in r²SCAN is typically 20 to 30% too narrow, by our tests."], "caution": "Some of these results are doubtful; see the notes after them.", "values": {"filled_shells": {"Cd 4d": {"electrons_per_atom": 9.9, "centre_eV": -5.81, "lower_mark_eV": -6.3, "upper_mark_eV": -3.7}, "Si 3p": {"electrons_per_atom": 0.9, "centre_eV": -4.19, "lower_mark_eV": -7.0, "upper_mark_eV": -1.6}, "O 2p": {"electrons_per_atom": 5.2, "centre_eV": -2.43, "lower_mark_eV": -5.9, "upper_mark_eV": -0.5}}, "shares_within_0.3_eV_of_the_valence_band_top_percent": {"O 2p": 91, "Cd 4d": 6, "Ca 3d": 1, "Si 3p": 1, "the rest": 2}, "shares_within_0.3_eV_of_the_conduction_band_bottom_percent": {"O 2p": 7, "Si 3p": 1, "Ca 3d": 1, "the rest": 91}, "shares_of_the_highest_filled_state_percent": {"O 2p": 90, "Cd 4d": 7, "the rest": 2}, "shares_of_the_lowest_empty_state_percent": {"O 2p": 5, "Si 3p": 1, "Ca 3d": 1, "the rest": 93}}, "structure": {"cell": {"a": 7.306, "b": 7.881, "c": 7.858, "alpha": 79.7, "beta": 76.03, "gamma": 62.62}, "sites": [["Ca", "1a", 0, 0, 0], ["Ca", "2i", 0.0578, 0.2599, 0.2976], ["Cd", "1d", 0.5, 0, 0], ["Cd", "2i", 0.45, 0.7489, 0.6933], ["Si", "2i", 0.1811, 0.2371, 0.6836], ["Si", "2i", 0.2512, 0.7661, 0.3171], ["Si", "2i", 0.3011, 0.4569, 0.8971], ["O", "2i", 0.0647, 0.7161, 0.2955], ["O", "2i", 0.1719, 0.4145, 0.7742], ["O", "2i", 0.1824, 0.6859, 0.9036], ["O", "2i", 0.2267, 0.9605, 0.1936], ["O", "2i", 0.2328, 0.7784, 0.5213], ["O", "2i", 0.2736, 0.2409, 0.4777], ["O", "2i", 0.2907, 0.0404, 0.8022], ["O", "2i", 0.3257, 0.3141, 0.073], ["O", "2i", 0.4678, 0.5862, 0.2317]], "relaxed_in": "r²SCAN", "starting_structure": "a guess, made by putting other elements into another crystal's structure, and relaxing or resizing it with learned potentials"}, "ground_state": {"method": "r²SCAN", "program": "our DFT code", "energy_above_hull_meV_per_atom": 0, "magnetic_order": "none"}, "notes_on_the_results": {"notes": ["The rest of the states lies in shells that aren't named, such as most elements' outer s, or in no orbital, as between the atoms. At the conduction-band bottom it is so large that the named shells are a poor description. Most metals' empty p shells aren't projected on, so their neighbours' counts and shares take in part of that weight."]}, "run_times": {"this_property": ["Our DFT code, r²SCAN single point with density of states, 2 runs (30 atoms, 4×4×4 k-mesh, 576-point k-mesh for the density of states): 2.5 to 3.6 min each on 16 vCPUs (Intel Xeon).", "Of these, the runs added for the analysis of the shells (methods run: r²SCAN) used 58 vCPU-minutes.", "Of these, the runs added for the analysis of the band edges (methods run: r²SCAN) used 40 vCPU-minutes.", "A calculation may also rest on runs that weren't added for it."]}}